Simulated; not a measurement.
{"formula": "LaAgSb2", "space_group": "P4/nmm", "property": "relaxed structure and ground state", "method": {"name": "r²SCAN+D4", "program": "dft", "in_general": "The crystal is relaxed with density functional theory in a plane-wave PAW code, using r²SCAN+D4, with spin. That is r²SCAN, a meta-GGA functional, with the D4 correction for dispersion forces. DFT starts from a learned potential's guess (PET-MAD or PET-OMat) where that lies near the starting structure, and from the starting structure too where the guess goes far. A few collinear magnetic orders are tried wherever a moment survives, and the relaxation keeps the starting symmetry unless such an order lowers it. All this is at 0 K, for perfectly ordered crystals, without zero-point energy, spin–orbit coupling or a Hubbard U. D4 adds an attraction between pairs of atoms, whose strength goes by their elements, their numbers of neighbours and their estimated charges, and a term for triples. For many elements the pairs' strength can change abruptly with the number of neighbours, which put steps of up to 40 meV per atom in the energies of their measured crystals as we scaled the cells. Such steps turned up with Be, Na, Mg, K, Ca, Cr, Mn, Fe, Co, Ni, Rb, Sr, Tc, Ru, Pd, In, Sn, Cs, Ba, Eu, Re, Os, Tl and Pb, though seldom with some of them. Smaller ones, of up to about 7 meV per atom, also turned up with some of the other elements, most often Mo and W."}, "values": {"volume_Å3_per_atom": 26.51, "density_g_per_cm3": 7.68, "formation_energy_eV_per_atom": -0.859, "band_gap_eV": 0.0, "magnetic_order": "none"}, "structure": {"origin_choice": 2, "cell": {"a": 4.389, "c": 11.011}, "sites": [["La", "2c", 0.25, 0.25, 0.2617], ["Ag", "2a", 0.75, 0.25, 0], ["Sb", "2b", 0.75, 0.25, 0.5], ["Sb", "2c", 0.25, 0.25, 0.832]], "relaxed_in": "r²SCAN+D4", "starting_structure": "a calculated one from the Materials Project", "before_relaxation": {"space_group": "P4/nmm", "origin_choice": 2, "cell": {"a": 4.403, "c": 11.067}, "sites": [["La", "2c", 0.25, 0.25, 0.263], ["Ag", "2a", 0.75, 0.25, 0], ["Sb", "2b", 0.75, 0.25, 0.5], ["Sb", "2c", 0.25, 0.25, 0.8333]]}}, "notes_on_the_results": {"notes": ["Relaxed LaAgSb₂: space group P4/nmm, 8 atoms in the primitive cell, 26.51 Å³ per atom, 7.68 g/cm³", "Neighbours: La has 8 Sb (4 at 3.27 and 4 at 3.42 Å) and 4 Ag at 3.62 Å [distorted cuboctahedron]. Ag has 4 Sb at 2.87 Å, 4 Ag at 3.10 Å and 4 La at 3.62 Å. Sb1 has 4 Sb at 3.10 Å and 4 La at 3.42 Å. Sb2 has 4 Ag at 2.87 Å and 4 La at 3.27 Å.", "Formation energy: −0.859 eV per atom, from double hcp La (space group P6_3/mmc), fcc Ag (space group Fm-3m) and rhombohedral Sb (space group R-3m).", "Magnetism: no moments. No lower state came from starting with parallel spins.", "Band gap (r²SCAN+D4): none, so it is a metal. Its electrons could fill whole bands, but these overlap the next by at least 0.80 eV. The density of states at the Fermi level, averaged over about 0.1 eV, is 0.17 per eV per atom."]}, "run_times": {"this_calculation": ["r²SCAN+D4 single point, 5 runs (8 atoms): from 7 s (144 k-points, light settings) to 11 s (384 k-points) on 4 vCPUs (AMD EPYC), summing to 46 s.", "r²SCAN+D4 relaxation (8 atoms, 196 k-points, 5 steps): 15 s on 4 vCPUs (AMD EPYC).", "r²SCAN+D4 relaxation (8 atoms, 384 k-points, 4 steps): 9 s on 16 vCPUs (AMD EPYC).", "r²SCAN+D4 single point with band energies (8 atoms, 200 k-points, bands at 121 k-points): 7 s on 16 vCPUs (AMD EPYC).", "Together these used 8.3 vCPU-minutes."]}}